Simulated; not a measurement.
{"formula": "CeWO4Cl", "space_group": "Pc", "property": "a calculation that gave no result", "of": "relaxed structure and ground state", "method": {"name": "SCAN", "program": "VASP 6.6.1", "in_general": "The crystal is relaxed with density functional theory in VASP, a plane-wave PAW code, using SCAN, a meta-GGA functional, with spin. DFT starts from a learned potential's guess (PET-MAD or PET-OMat) where that lies near the starting structure, and from the starting structure too where the guess goes far. A few collinear magnetic orders are tried wherever a moment survives, and the relaxation keeps the starting symmetry unless such an order lowers it. All this is at 0 K, for perfectly ordered crystals, without zero-point energy, spin–orbit coupling, a Hubbard U or long-range dispersion forces. VASP gives the energies, forces and stresses, and our own optimiser moves the atoms and the cell, with the stress corrected for the finite cutoff."}, "notes": ["Its times may leave out other runs that it had begun."], "structure": {"relaxed_in": null, "starting_structure": "a measured one from the Crystallography Open Database", "before_relaxation": {"space_group": "Pc", "cell": {"a": 19.606, "b": 5.895, "c": 7.801, "beta": 101.47}, "sites": [["Ce", "2a", 0, 0.0523, 0], ["Ce", "2a", 0.2076, 0.447, 0.8499], ["Ce", "2a", 0.5, 0.0542, 0.7458], ["Ce", "2a", 0.7077, 0.4475, 0.1028], ["W", "2a", 0.2817, 0.0029, 0.1087], ["W", "2a", 0.4254, 0.4984, 0.9294], ["W", "2a", 0.7819, 0.0014, 0.9141], ["W", "2a", 0.9262, 0.497, 0.7389], ["O", "2a", 0.2398, 0.276, 0.586], ["O", "2a", 0.2408, 0.2702, 0.1498], ["O", "2a", 0.2746, 0.0764, 0.8788], ["O", "2a", 0.335, 0.494, 0.9282], ["O", "2a", 0.3714, 0.008, 0.673], ["O", "2a", 0.4269, 0.4361, 0.705], ["O", "2a", 0.47, 0.243, 0.0193], ["O", "2a", 0.4741, 0.2338, 0.4542], ["O", "2a", 0.7403, 0.2711, 0.8424], ["O", "2a", 0.7413, 0.2776, 0.3952], ["O", "2a", 0.7705, 0.0649, 0.1379], ["O", "2a", 0.834, 0.487, 0.669], ["O", "2a", 0.8715, 0.028, 0.4291], ["O", "2a", 0.9343, 0.4565, 0.9679], ["O", "2a", 0.9731, 0.239, 0.2623], ["O", "2a", 0.9741, 0.2463, 0.7056], ["Cl", "2a", 0.0917, 0.4903, 0.0445], ["Cl", "2a", 0.1145, 0.0108, 0.8077], ["Cl", "2a", 0.5919, 0.4882, 0.7957], ["Cl", "2a", 0.615, 0.0153, 0.0579]]}}, "notes_on_the_results": {"notes": ["It was stopped before it finished."]}, "run_times": {"this_calculation": ["The learned potential PET-MAD, first guess at the structure, which DFT may not use (56 atoms): 25 s on 4 vCPUs (AMD EPYC).", "VASP, SCAN single point (56 atoms, 9 k-points, spin-polarised, light settings): 5.8 h on 16 vCPUs (AMD EPYC).", "The learned potential PET-OMat, finite-difference Hessian to precondition DFT's relaxation (56 atoms): 39 s on 4 vCPUs (AMD EPYC).", "VASP, SCAN relaxation, unfinished (56 atoms, 32 k-points, spin-polarised): 5.0 h on 32 vCPUs (AMD EPYC).", "VASP, SCAN single point, unfinished (56 atoms, 9 k-points, spin-polarised, light settings): 6.0 h on 16 vCPUs (AMD EPYC).", "Together these used 348 vCPU-hours."]}}